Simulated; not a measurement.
{"formula": "SrCe3S6", "space_group": "P2_1/m", "property": "relaxed structure and formation energy", "method": {"name": "r²SCAN+rVV10", "program": "dft", "known_error": "On compounds with a large volume per atom in our tests, it missed measured formation enthalpies by 0.06 eV per atom and volumes by 1.7% on average. Its competing phases and elements may have used any of our builds. Put on one zero, their energies agreed within 0.13 meV per atom in nine of ten, but about one magnetic run in fifty ended in another state."}, "notes": ["A learned potential took the relaxation's first steps, and DFT finished it. No distortion of lower symmetry was looked for, except any that an order of spins or orbitals brings, so the crystal may be unstable against one.", "The hull is built from a list of measured and predicted phases of these elements, in the same method. Most of those were relaxed by a learned potential and then loosely by DFT, which in a few left the potential's cell as it was.", "The states at the Fermi level are averaged over about 0.1 eV.", "A label such as Ce1 counts that element's sites, in the structure's order.", "The formation energy is relative to fcc Sr (ferromagnetic in r²SCAN+rVV10, unlike the real metal; the moments lower that metal by about 8 meV per Sr atom), fcc Ce and orthorhombic S₈.", "Our list of phases has no other structure of this formula, so none was compared.", "r²SCAN leaves the 4f electron of trivalent Ce at the Fermi level, which can make an insulator a metal. A partly filled 4f shell has several states in r²SCAN, and a calculation can end in one that is up to 0.1 eV per atom above the lowest.", "r²SCAN+rVV10 can give a metal moments that are too large, or that the real one lacks, and can choose the wrong order.", "The moment on Ce is the spin alone, without the orbital moment, which opposes the spin and is usually larger."], "caution": "Some of these results are doubtful; see the notes after them.", "structure": {"cell": {"a": 11.182, "b": 4.17, "c": 11.599, "beta": 107.35}, "sites": [["Sr", "2e", 0.0806, 0.25, 0.1888], ["Ce", "2e", 0.163, 0.25, 0.5756], ["Ce", "2e", 0.481, 0.25, 0.3245], ["Ce", "2e", 0.6926, 0.25, 0.0172], ["S", "2e", 0.1207, 0.25, 0.9381], ["S", "2e", 0.3874, 0.25, 0.5271], ["S", "2e", 0.4605, 0.25, 0.0845], ["S", "2e", 0.7033, 0.25, 0.7729], ["S", "2e", 0.7373, 0.25, 0.2742], ["S", "2e", 0.9222, 0.25, 0.5993]], "relaxed_in": "r²SCAN+rVV10", "before_relaxation": {"source": "a calculated one from the Alexandria database", "space_group": "P2_1/m", "cell": {"a": 11.209, "b": 4.184, "c": 11.62, "beta": 107.36}, "sites": [["Sr", "2e", 0.0815, 0.25, 0.1878], ["Ce", "2e", 0.1639, 0.25, 0.5753], ["Ce", "2e", 0.4823, 0.25, 0.3248], ["Ce", "2e", 0.6917, 0.25, 0.0168], ["S", "2e", 0.1219, 0.25, 0.9378], ["S", "2e", 0.3883, 0.25, 0.5273], ["S", "2e", 0.4607, 0.25, 0.0849], ["S", "2e", 0.7015, 0.25, 0.7726], ["S", "2e", 0.7354, 0.25, 0.2757], ["S", "2e", 0.9228, 0.25, 0.598]]}}, "values": {"formation_energy_eV_per_atom": -2.313, "energy_above_hull_meV_per_atom": 41, "cohesive_energy_eV_per_atom": 5.66, "band_gap_eV": 0.0, "states_at_fermi_level_per_eV_per_atom": 1.07, "unenhanced_sommerfeld_coefficient_mJ_per_K2_per_mol_of_atoms": 2.53, "density_g_per_cm3": 4.51, "volume_Å3_per_atom": 25.81, "magnetic_order": "ferromagnetic", "kind_of_order_is_decided_in_this_method": false, "net_moment_μB_per_formula_unit": 2.0, "dimensions_of_bonding": 3, "is_polar": false, "nearest_neighbours_Å": {"Ce–S": 2.72, "Sr–S": 3.07}, "neighbours": {"Sr": "7 S at 3.07 to 3.23 Å", "Ce1": "6 S (3 at 2.73, 1 at 2.79 and 2 at 2.87 Å) [CeS₆ octahedron, angles 83 to 99°]", "Ce2": "7 S at 2.72 to 3.09 Å", "Ce3": "7 S at 2.73 to 2.92 Å", "S1": "2 Ce at 2.89 Å and 3 Sr (1 at 3.07 and 2 at 3.10 Å)", "S2": "4 Ce (1 at 2.73, 2 at 2.82 and 1 at 2.84 Å)", "S3": "4 Ce (1 at 2.72, 2 at 2.73 and 1 at 2.92 Å)", "S4": "3 Ce (1 at 2.87 and 2 at 2.91 Å) and 2 Sr at 3.12 Å", "S5": "4 Ce (2 at 2.73, 1 at 2.87 and 1 at 3.09 Å)", "S6": "3 Ce (1 at 2.79 and 2 at 2.87 Å) and 2 Sr at 3.23 Å"}, "lowest_mixture_of_other_formulas": [{"formula": "Ce3S5", "space_group": "Pnma", "share_of_atoms": 0.8, "formation_energy_eV_per_atom": -2.321, "structure_is_by_analogy": true}, {"formula": "SrS", "space_group": "Fm-3m", "share_of_atoms": 0.2, "formation_energy_eV_per_atom": -2.489, "structure_is_from": "the Materials Project"}], "energy_above_that_mixture_meV_per_atom": 41}, "notes_on_the_results": {"notes": ["Another state ties with parallel spins, which are shown by convention.", "Through its 7 S, Sr shares faces with 2 Sr, edges with 2 Sr and 5 Ce, and corners with 8 Ce. Through its 6 S, Ce1 shares edges with 1 Sr and 6 Ce, and corners with 4 Sr and 3 Ce (Ce–S–Ce 125 to 139°). Through its 7 S, Ce2 shares edges with 1 Sr and 9 Ce, and corners with 2 Sr and 1 Ce. Through its 7 S, Ce3 shares edges with 3 Sr and 7 Ce, and corners with 2 Sr and 2 Ce.", "The magnetic order is undecided, since the lowest states are too close to rank with confidence."]}, "run_times": {"relaxation_and_ground_state": ["The learned potential PET-MAD, first guess at the structure, which DFT may not use (20 atoms): 14 s on 4 vCPUs (AMD EPYC).", "r²SCAN+rVV10 single point, 40 runs (spin-polarised): from 1.8 min (40 atoms, 48 k-points, light settings) to 49 min (20 atoms, 180 k-points) on 16 vCPUs, summing to 5.8 h.", "r²SCAN+rVV10 relaxation (20 atoms, 84 k-points, spin-polarised, 8 steps): 18 min on 16 vCPUs (Intel Xeon).", "r²SCAN+rVV10 single point, 15 runs: from 11 s (20 atoms, 90 k-points, light settings) to 2.4 min (40 atoms, 60 k-points, spin-polarised, light settings) on 16 vCPUs, summing to 19 min.", "r²SCAN+rVV10 single point, with its SCF unconverged (20 atoms, 90 k-points, spin-polarised, light settings): 10 min on 16 vCPUs (Intel Xeon).", "r²SCAN+rVV10 single point with band energies, 2 runs (20 atoms, 192 k-points, spin-polarised): 7.1 min (bands at 16 k-points) and 13 min (bands at 153 k-points) on 16 vCPUs (Intel Xeon).", "Together these used 110 vCPU-hours."]}}